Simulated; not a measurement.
{"formula": "GaAlCr2O6", "space_group": "R3", "property": "phonon spectrum", "method": {"name": "harmonic phonons by finite displacements in r²SCAN+U", "program": "The DFT code for the forces and phonopy 4.13 for the interpolation, with our own scripts for the force constants and sums", "known_error": "In our tests of r²SCAN on magnetic insulators, mostly with a U, the highest optical frequency at Γ, without any longitudinal shift, was typically 1% from the measured one and at worst 35% (17 crystals), and the entropy, which lacks the spins' part, up to 22% too low (4)."}, "notes": ["The force constants are from frozen waves at 4 distinct wavevectors, on a superlattice that is at least 9 Å across.", "The LO–TO splitting is from Born charges and ε∞ found by perturbation theory with PBEsol+U, on the crystal as relaxed in PBEsol+U, with a U of 2.8 eV on Cr, so the longitudinal modes and the highest frequency are less sure than the rest.", "The optical frequencies at Γ are without the shift of the longitudinal modes.", "On a superlattice under 10 Å across the displacements may be off by 5% or more, since it has few of the long waves on which they rest.", "The sums over the modes are given whether or not the crystal survives to each temperature, and leave out anharmonicity, thermal expansion and the spins' part.", "An instability between the calculated wavevectors could be missed, as could a weak one to a uniform strain.", "The Debye temperature is that of a Debye spectrum with the same mean frequency, and can lie far from the usual one, which rests on the sound waves.", "The dispersion's lines are in the reciprocal axes of the conventional cell, and run from Γ up to the wave that doubles the primitive cell. A point with * is interpolated, which is least sure for the lowest branches, and can make a real mode imaginary. At ζ = 0 the longitudinal modes have their shift for that direction. On a superlattice under 10 Å across, a low mode with * can be off by half or more, as one was in our test of HfVGe.", "Wavevectors q are in the reciprocal axes of the conventional cell.", "The remaining notes are on the crystal's structure and ground state.", "In our tests on oxides, the gap in r²SCAN with a U missed measured ones by 0.5 eV on average, and was about as often too wide as too narrow.", "r²SCAN+U can choose the wrong magnetic order, or give one to a crystal that really has none."], "values": {"has_imaginary_modes": false, "highest_frequency_cm-1": 736, "optical_frequencies_at_gamma_cm-1": [205, 251, 251, 316, 336, 336, 349, 349, 384, 388, 388, 447, 456, 456, 493, 511, 511, 529, 535, 535, 590, 597, 597, 649, 659, 659, 698], "highest_longitudinal_frequency_at_gamma_cm-1": 734, "frequencies_at_zone_boundary_cm-1": {"q = (0, 1/2, 1)": [152, 176, 196, 220, 229, 254, 273, 281, 311, 320, 341, 395, 397, 412, 438, 447, 458, 487, 505, 533, 549, 562, 572, 587, 607, 619, 661, 676, 690, 716], "q = (0, 0, 3/2)": [153, 153, 188, 188, 198, 268, 290, 324, 324, 352, 382, 382, 412, 412, 447, 447, 448, 452, 517, 517, 527, 527, 617, 619, 619, 635, 635, 641, 714, 736], "q = (1/2, 0, 1/2)": [154, 163, 182, 191, 219, 260, 293, 313, 327, 341, 353, 360, 407, 417, 423, 434, 473, 481, 504, 512, 548, 552, 569, 579, 600, 607, 676, 685, 711, 727]}, "dispersion_cm-1": {"(ζ, 0, 0)": {"ζ = 0": [0, 0, 0, 205, 251, 257, 316, 336, 337, 349, 352, 384, 388, 392, 447, 456, 460, 493, 511, 511, 529, 535, 590, 590, 597, 649, 659, 659, 698, 734], "ζ = 3/4*": [133, 151, 188, 215, 233, 246, 281, 303, 323, 346, 369, 375, 393, 416, 432, 449, 462, 476, 514, 523, 536, 547, 586, 603, 610, 615, 657, 669, 711, 721], "ζ = 3/2": [152, 176, 196, 220, 229, 254, 273, 281, 311, 320, 341, 395, 397, 412, 438, 447, 458, 487, 505, 533, 549, 562, 572, 587, 607, 619, 661, 676, 690, 716]}, "(ζ, ζ, 0)": {"ζ = 0": [0, 0, 0, 205, 251, 257, 316, 336, 337, 349, 352, 384, 388, 392, 447, 456, 460, 493, 511, 511, 529, 535, 590, 590, 597, 649, 659, 659, 698, 734], "ζ = 1/3*": [158, 173, 189, 210, 221, 259, 263, 285, 323, 345, 353, 377, 397, 411, 426, 443, 471, 486, 515, 521, 545, 553, 570, 574, 602, 608, 673, 683, 709, 715], "ζ = 1/2": [152, 176, 196, 220, 229, 254, 273, 281, 311, 320, 341, 395, 397, 412, 438, 447, 458, 487, 505, 533, 549, 562, 572, 587, 607, 619, 661, 676, 690, 716]}, "(0, 0, ζ)": {"ζ = 0": [0, 0, 0, 213, 251, 251, 322, 336, 336, 349, 349, 388, 388, 414, 449, 456, 456, 495, 511, 511, 535, 535, 590, 597, 597, 648, 659, 659, 697, 718], "ζ = 3/4*": [91, 94, 153, 218, 222, 239, 309, 313, 336, 362, 368, 395, 401, 409, 433, 445, 456, 484, 508, 513, 530, 537, 602, 603, 606, 645, 649, 652, 707, 727], "ζ = 3/2": [153, 153, 188, 188, 198, 268, 290, 324, 324, 352, 382, 382, 412, 412, 447, 447, 448, 452, 517, 517, 527, 527, 617, 619, 619, 635, 635, 641, 714, 736]}}, "density_of_states": {"bin_width_cm-1": 40, "percent_of_modes": [0, 0, 1, 4, 5, 6, 5, 6, 8, 6, 8, 8, 7, 8, 7, 7, 5, 6, 2]}, "mean_frequency_cm-1": 435, "mean_frequency_by_element_cm-1": {"Ga": 234, "Al": 408, "Cr": 334, "O": 507}, "debye_temperature_of_the_mean_frequency_K": 834, "widest_gap_cm-1": 0, "zero_point_energy_meV_per_atom": 80.9, "vibrational_free_energy_meV_per_atom": {"50 K": 81, "100 K": 80, "200 K": 76, "298 K": 65, "600 K": 0, "1000 K": -141}, "vibrational_entropy_J_per_K_mol_atoms": {"50 K": 0.3, "100 K": 1.8, "200 K": 7.3, "298 K": 13.3, "600 K": 27.5, "1000 K": 39.4}, "isochoric_heat_capacity_J_per_K_mol_atoms": {"50 K": 0.8, "100 K": 4.3, "200 K": 12.3, "298 K": 17.3, "600 K": 22.6, "1000 K": 24.0}, "isochoric_specific_heat_at_298_K_J_per_g_K": 0.583, "mean_on_site_force_constant_N_per_m": {"Ga": 278, "Al": 293, "Cr": 396, "O": 262}, "rms_displacement_along_one_axis_at_298_K_Å": {"Ga": 0.057, "Al": 0.057, "Cr": 0.051, "O": 0.062}, "rms_displacement_along_one_axis_at_0_K_Å": {"Ga": 0.035, "Al": 0.042, "Cr": 0.034, "O": 0.049}, "rms_displacement_by_axis_at_298_K_Å": {"Ga": {"c": 0.06, "perpendicular to c": 0.056}, "Al": {"c": 0.059, "perpendicular to c": 0.056}, "Cr": {"c": 0.052, "perpendicular to c": 0.05}, "O": {"c": 0.064, "perpendicular to c": 0.06}}}, "structure": {"cell": {"a": 4.944, "c": 13.372}, "sites": [["Ga", "3a", 0, 0, 0], ["Al", "3a", 0, 0, 0.4953], ["Cr", "3a", 0, 0, 0.2932], ["Cr", "3a", 0, 0, 0.796], ["O", "9b", 0.0318, 0.3501, 0.5588], ["O", "9b", 0.0386, 0.6726, 0.0618]], "relaxed_in": "r²SCAN+U (U = 1 eV on Cr)", "starting_structure": "a calculated one from the Alexandria database"}, "ground_state": {"method": "r²SCAN+U", "program": "dft", "energy_above_hull_meV_per_atom": 20, "magnetic_order": "ferromagnetic"}, "notes_on_the_results": {"notes": ["The zone's boundary is listed only where a wave doubles the cell. The softest mode there has 55% of its kinetic energy on Ga, 25% on Cr and 17% on O. Ga moves furthest.", "The spectrum has no gap wider than 6 cm⁻¹.", "The forces are those of its calculated ferromagnetic order at 0 K."]}, "run_times": {"this_property": ["r²SCAN+U single point (10 atoms, 200 k-points, spin-polarised): 22 s on 4 vCPUs (AMD EPYC).", "r²SCAN+U single point, 92 runs (spin-polarised): from 7 s (10 atoms, 200 k-points) to 26 s (20 atoms, 100 k-points) on 16 vCPUs (AMD EPYC), summing to 29 min.", "PBEsol+U single point, 2 runs (10 atoms, spin-polarised): 8 s (100 k-points) and 22 s (432 k-points) on 4 vCPUs (AMD EPYC).", "PBEsol+U relaxation (10 atoms, 100 k-points, spin-polarised, 5 steps): 13 s on 4 vCPUs (AMD EPYC).", "PBEsol+U single point with band energies (10 atoms, 432 k-points, bands at 140 k-points, spin-polarised): 11 s on 16 vCPUs (AMD EPYC).", "PBEsol+U single point with band energies, 2 runs (10 atoms, 432 k-points, spin-polarised): 21 s (bands at 30 k-points) and 21 s (bands at 19 k-points) on 4 vCPUs (AMD EPYC).", "PBEsol+U DFPT permittivity and Born charges with their ground state (10 atoms, 196 k-points, further k-points of its own for the field's response, spin-polarised): 22 s on 16 vCPUs (AMD EPYC).", "phonopy, phonon spectrum and thermal properties from given force constants (10 atoms): 6 s on 4 vCPUs (AMD EPYC).", "phonopy, phonon density of states from given force constants (10 atoms): 3 s on 4 vCPUs (AMD EPYC).", "phonopy, phonon dispersion from given force constants (10 atoms): 2 s on 4 vCPUs (AMD EPYC).", "Together these used 8.0 vCPU-hours."]}}